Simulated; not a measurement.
{"formula": "CaPtO3", "space_group": "Cmcm", "property": "relaxed structure and ground state", "method": {"name": "r²SCAN+rVV10", "program": "dft", "spin_orbit_shift_from": {"band gap": "r²SCAN+rVV10+SOC", "formation energy": "r²SCAN+rVV10+SOC"}, "in_general": "The crystal is relaxed with density functional theory in a plane-wave PAW code, using r²SCAN+rVV10, with spin. That is r²SCAN, a meta-GGA functional, with the nonlocal rVV10 term for dispersion forces. DFT starts from a learned potential's guess (PET-MAD or PET-OMat) where that lies near the starting structure, and from the starting structure too where the guess goes far. A few collinear magnetic orders are tried wherever a moment survives, and the relaxation keeps the starting symmetry unless such an order lowers it. All this is at 0 K, for perfectly ordered crystals, without zero-point energy, spin–orbit coupling or a Hubbard U."}, "values": {"volume_Å3_per_atom": 11.3, "density_g_per_cm3": 8.32, "formation_energy_eV_per_atom": -1.849, "cohesive_energy_eV_per_atom": 5.23, "band_gap_eV": 1.67, "least_direct_gap_eV": 1.77, "formation_energy_with_spin_orbit_eV_per_atom": -1.866, "band_gap_with_spin_orbit_eV": 1.72, "magnetic_order": "none"}, "structure": {"cell": {"a": 3.133, "b": 9.839, "c": 7.33}, "sites": [["Ca", "4c", 0, 0.2489, 0.25], ["Pt", "4a", 0, 0, 0], ["O", "4c", 0, 0.9166, 0.25], ["O", "8f", 0, 0.3714, 0.5475]], "relaxed_in": "r²SCAN+rVV10", "starting_structure": "a measured one from the Crystallography Open Database", "before_relaxation": {"space_group": "Cmcm", "cell": {"a": 3.126, "b": 9.92, "c": 7.351}, "sites": [["Ca", "4c", 0, 0.25, 0.25], ["Pt", "4a", 0, 0, 0], ["O", "4c", 0, 0.9253, 0.25], ["O", "8f", 0, 0.377, 0.5451]]}}, "measured": ["Measured at an unlisted temperature: a = 3.126 Å, b = 9.920 Å and c = 7.351 Å (Ohgushi et al., Physics and Chemistry of Minerals, 2008; COD 9010961). That crystal was made under high pressure. The relaxed volume is 0.9% smaller. In the measured cell, the relaxed fractional coordinates put every atom within 0.09 Å of its measured place."], "notes_on_the_results": {"notes": ["Relaxed CaPtO₃: space group Cmcm, 10 atoms in the primitive cell, 11.30 Å³ per atom, 8.32 g/cm³", "Neighbours: Ca has 8 O (2 at 2.28, 4 at 2.46 and 2 at 2.49 Å) [1 more O at 3.27 Å]. Pt has 6 O (2 at 2.01 and 4 at 2.04 Å) [PtO₆ octahedron, angles 80 to 100°]. O1 has 2 Pt at 2.01 Å (132° apart) and 2 Ca at 2.28 Å. O2 has 2 Pt at 2.04 Å (100° apart) and 3 Ca (2 at 2.46 and 1 at 2.49 Å). The shortest Ca–Pt distance is 3.06 Å, Ca–Ca 3.13 Å and Pt–Pt 3.13 Å.", "Formation energy: −1.849 eV per atom, from fcc Ca (space group Fm-3m), fcc Pt (space group Fm-3m) and O₂ molecules.", "Magnetism: no moments survive from a start with parallel spins.", "Band gap (r²SCAN+rVV10): 1.67 eV, indirect, from a point near k = (0.45, 1, 0) to a point near k = (0.34, 1, 0.3). The least direct gap is 1.77 eV, at a point near k = (0.37, 1, 0). Here k is in the reciprocal axes of the conventional cell.", "Band gap in r²SCAN+rVV10, with spin–orbit coupling: 1.72 eV, against 1.67 eV without it. With it the least direct gap is 1.79 eV.", "In r²SCAN+rVV10 the coupling lowers the formation energy by 0.017 eV per atom, to −1.866."]}, "run_times": {"this_calculation": ["r²SCAN+rVV10 single point, 3 runs (10 atoms): from 5 s (81 k-points) to 9 s (96 k-points, spin-polarised) on 4 vCPUs (AMD EPYC), summing to 22 s.", "r²SCAN+rVV10 relaxation (10 atoms, 96 k-points, 6 steps): 8 s on 4 vCPUs (AMD EPYC).", "r²SCAN+rVV10 single point with band energies, 2 runs (10 atoms, 96 k-points): 5 s (bands at 31 k-points) and 9 s (bands at 101 k-points) on 4 vCPUs (AMD EPYC).", "r²SCAN+rVV10+SOC single point with band energies (10 atoms, 81 k-points, bands at 13 k-points): 7 s on 16 vCPUs (Intel Xeon).", "Together these used 4.8 vCPU-minutes."]}}